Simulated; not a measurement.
{"material": "amorphous Si₀.₆Al₀.₄O₁.₈ on monolayer MoS₂", "family": "amorphous insulators on monolayer channels", "design": {"channel": "MoS2", "host": "Si", "guest": "Al", "share": 0.4, "nitrogen": 0}, "what": "one cell of amorphous Si₀.₆Al₀.₄O₁.₈", "formula": "Al16O72Si24", "method": "Quenched from the melt with the learned potential PET-MAD, which also gave the vibrations, and relaxed with its cell in r²SCAN (our DFT code). The gap with vibrations is from one snapshot, so its difference from the gap at rest is noisy. A gap is at Γ. It passes over one filled level for every 20 anions, and up to as many empty ones that are spread over fewer than ten atoms. The optical permittivity is from r²SCAN in VASP.", "check_against_measurements": {"summary": "This method failed its check, against 20 barriers for holes by photoemission on MoS₂ and WS₂ of one or more layers. A change of insulator was 1.31 eV off (root mean square), where 0.5 was allowed and predicting no change gives 1.28. The values were 1.0 eV off, and the worst, one each of TiO₂ and ZnO, 2.5 eV. Three changes of channel on silica were 0.95 eV off, against 0.57. Six conduction edges by internal photoemission were from 0.4 eV too low to 1.4 eV too high. These figures are from before hydrogen was tethered to the anions in the melt. The channel's gap, which the barrier for electrons subtracts, is unchecked, as are the density, the permittivity and the bonds.", "properties": {}}, "caveats": ["By our own rule, a cell is partly crystallised if its cations' strongest Bragg peak is over half a perfect crystal's. Glassy ones have 0.15 to 0.4 of it, and some lie between.", "The hybrid's gaps of these glasses can miss those of real films by about 2 eV either way. Silica's is 9.9 eV against a measured 8.9 (Afanas'ev and Stesmans, 2000)."], "quench_ps": 13.8, "partly_crystallised": false, "density_g_cm3": 2.361, "optical_permittivity_zz": 2.245, "gap_ev": {"r2scan": 5.086, "hse06": 6.182, "dielectric_dependent_pbe0": 8.949, "dielectric_dependent_pbe0_with_vibrations": 8.727}, "cations": {"Al": {"anions_around": 4.0, "median_bond_angstrom": 1.781}, "Si": {"anions_around": 4.0, "median_bond_angstrom": 1.618}}, "largest_force_left_ev_angstrom": 0.038, "structure_from_learned_potential": {"lattice_angstrom": [[11.677, 0.0, 0.0], [0.0, 11.677, 0.0], [0.0, 0.0, 11.677]], "sites_fractional": [["O", 0.9845, 0.7327, 0.498], ["O", 0.4902, 0.7254, 0.4491], ["O", 0.5037, 0.0993, 0.9692], ["Si", 0.8727, 0.1741, 0.8307], ["O", 0.1962, 0.4585, 0.9445], ["Si", 0.1414, 0.9317, 0.0147], ["Si", 0.7284, 0.3355, 0.9893], ["O", 0.6218, 0.8774, 0.5435], ["Si", 0.4691, 0.2357, 0.3051], ["O", 0.9634, 0.4442, 0.8654], ["O", 0.1529, 0.7686, 0.6431], ["O", 0.6068, 0.2892, 0.0386], ["O", 0.9519, 0.3244, 0.2934], ["O", 0.6663, 0.9491, 0.9697], ["O", 0.8268, 0.5281, 0.473], ["Si", 0.608, 0.8031, 0.4299], ["Al", 0.2456, 0.1964, 0.0645], ["Si", 0.7633, 0.9306, 0.872], ["O", 0.1218, 0.2935, 0.0456], ["Si", 0.5116, 0.4946, 0.2391], ["O", 0.5705, 0.7324, 0.1444], ["Al", 0.6042, 0.2182, 0.5651], ["Al", 0.7388, 0.5824, 0.3719], ["Si", 0.5302, 0.6461, 0.0418], ["O", 0.957, 0.7195, 0.2316], ["O", 0.0033, 0.537, 0.6414], ["O", 0.9304, 0.1296, 0.1346], ["O", 0.0017, 0.3418, 0.5241], ["Al", 0.025, 0.1679, 0.0355], ["O", 0.8421, 0.9021, 0.1467], ["O", 0.5489, 0.3361, 0.6262], ["O", 0.0362, 0.5307, 0.1243], ["Al", 0.9439, 0.5631, 0.7838], ["O", 0.15, 0.2677, 0.3763], ["O", 0.7515, 0.2257, 0.5005], ["O", 0.6253, 0.5203, 0.3065], ["Si", 0.5319, 0.9658, 0.9861], ["O", 0.4671, 0.3669, 0.268], ["Al", 0.2974, 0.5702, 0.5695], ["O", 0.8045, 0.6104, 0.7969], ["O", 0.8047, 0.0067, 0.5683], ["Al", 0.9708, 0.8163, 0.8423], ["O", 0.273, 0.7597, 0.8355], ["O", 0.4906, 0.9369, 0.116], ["O", 0.4344, 0.5279, 0.5901], ["Si", 0.9789, 0.584, 0.2354], ["Si", 0.9593, 0.8532, 0.1978], ["Al", 0.0921, 0.4147, 0.6166], ["Al", 0.194, 0.5134, 0.3645], ["O", 0.0522, 0.6763, 0.8283], ["O", 0.5814, 0.8837, 0.3176], ["O", 0.7327, 0.3248, 0.2936], ["Si", 0.0274, 0.8215, 0.5932], ["O", 0.0526, 0.9452, 0.5433], ["Si", 0.4997, 0.4509, 0.6859], ["Si", 0.6827, 0.973, 0.6231], ["O", 0.6139, 0.6498, 0.9319], ["O", 0.1557, 0.365, 0.7484], ["O", 0.6016, 0.0867, 0.6268], ["O", 0.412, 0.5762, 0.2874], ["O", 0.2694, 0.8806, 0.0213], ["O", 0.2219, 0.4583, 0.2302], ["O", 0.1854, 0.0474, 0.3801], ["O", 0.8875, 0.1981, 0.6978], ["Si", 0.4954, 0.2087, 0.0534], ["Al", 0.0488, 0.0095, 0.4153], ["O", 0.5209, 0.5199, 0.1015], ["O", 0.4024, 0.6899, 0.0023], ["O", 0.4978, 0.1668, 0.189], ["O", 0.1514, 0.0765, 0.0197], ["O", 0.9962, 0.2129, 0.8932], ["Si", 0.5074, 0.839, 0.2098], ["O", 0.5745, 0.2108, 0.4002], ["Al", 0.8652, 0.1395, 0.5647], ["O", 0.7745, 0.2465, 0.8952], ["Si", 0.2366, 0.1646, 0.3367], ["O", 0.3842, 0.794, 0.2651], ["O", 0.0737, 0.8802, 0.124], ["Si", 0.0163, 0.274, 0.4072], ["O", 0.8499, 0.0423, 0.8637], ["O", 0.965, 0.9495, 0.3051], ["O", 0.8235, 0.3501, 0.0934], ["O", 0.6038, 0.5241, 0.7419], ["Si", 0.6858, 0.5628, 0.8468], ["O", 0.3637, 0.1968, 0.3849], ["O", 0.4066, 0.421, 0.7856], ["Al", 0.2681, 0.455, 0.8114], ["O", 0.755, 0.0982, 0.3036], ["Si", 0.175, 0.7013, 0.7602], ["O", 0.8492, 0.5207, 0.246], ["O", 0.2509, 0.1654, 0.203], ["O", 0.4565, 0.8851, 0.9008], ["O", 0.0444, 0.5557, 0.3598], ["O", 0.3706, 0.2609, 0.022], ["Si", 0.3514, 0.8032, 0.9401], ["Al", 0.954, 0.5894, 0.5036], ["Si", 0.8411, 0.3778, 0.2271], ["Al", 0.0752, 0.3558, 0.8855], ["O", 0.2771, 0.6444, 0.4307], ["Al", 0.1586, 0.4485, 0.0966], ["O", 0.709, 0.4561, 0.9317], ["O", 0.9676, 0.1441, 0.4437], ["O", 0.0774, 0.9022, 0.899], ["O", 0.6956, 0.9212, 0.7512], ["O", 0.2384, 0.5801, 0.7173], ["Si", 0.7133, 0.2098, 0.3655], ["Al", 0.8545, 0.0344, 0.2159], ["O", 0.7143, 0.7243, 0.3986], ["O", 0.1989, 0.4667, 0.5152], ["Si", 0.3921, 0.6911, 0.3589], ["O", 0.8416, 0.8255, 0.9097], ["O", 0.9433, 0.8304, 0.6998]]}, "structure_after_r2scan": {"lattice_angstrom": [[11.758, -0.173, 0.121], [-0.173, 11.857, -0.114], [0.121, -0.114, 11.393]], "sites_fractional": [["O", 0.996, 0.7391, 0.4822], ["O", 0.4828, 0.737, 0.4642], ["O", 0.5108, 0.0984, 0.9701], ["Si", 0.8741, 0.1805, 0.836], ["O", 0.1795, 0.4348, 0.9385], ["Si", 0.1393, 0.9329, 0.006], ["Si", 0.7257, 0.3414, 0.9834], ["O", 0.6236, 0.8821, 0.5535], ["Si", 0.4736, 0.2422, 0.3108], ["O", 0.95, 0.4457, 0.8406], ["O", 0.1515, 0.7692, 0.6429], ["O", 0.6029, 0.2961, 0.0325], ["O", 0.9524, 0.3209, 0.2822], ["O", 0.6681, 0.9509, 0.9836], ["O", 0.8257, 0.5449, 0.4684], ["Si", 0.6034, 0.8085, 0.4375], ["Al", 0.2484, 0.183, 0.0765], ["Si", 0.7677, 0.9391, 0.884], ["O", 0.1317, 0.2783, 0.0849], ["Si", 0.5131, 0.4977, 0.2386], ["O", 0.5668, 0.738, 0.145], ["Al", 0.6058, 0.2182, 0.5727], ["Al", 0.7368, 0.5906, 0.367], ["Si", 0.5224, 0.6513, 0.0417], ["O", 0.9612, 0.7133, 0.2235], ["O", 0.0041, 0.5428, 0.6263], ["O", 0.932, 0.1197, 0.1401], ["O", 0.0019, 0.3391, 0.5089], ["Al", 0.0293, 0.1697, 0.0449], ["O", 0.8387, 0.8922, 0.1621], ["O", 0.5437, 0.3327, 0.6302], ["O", 0.0415, 0.5198, 0.1171], ["Al", 0.9375, 0.5692, 0.7702], ["O", 0.1491, 0.2543, 0.3496], ["O", 0.7536, 0.2272, 0.5058], ["O", 0.6364, 0.5211, 0.2871], ["Si", 0.5335, 0.9676, 0.9909], ["O", 0.4722, 0.3709, 0.2729], ["Al", 0.2997, 0.5638, 0.5679], ["O", 0.8008, 0.6157, 0.7932], ["O", 0.807, 0.0127, 0.5698], ["Al", 0.9693, 0.812, 0.8409], ["O", 0.2756, 0.7582, 0.8317], ["O", 0.4853, 0.9388, 0.1222], ["O", 0.4334, 0.5201, 0.588], ["Si", 0.9823, 0.5797, 0.2268], ["Si", 0.9596, 0.848, 0.2], ["Al", 0.0858, 0.4193, 0.6012], ["Al", 0.1959, 0.521, 0.3596], ["O", 0.0502, 0.6738, 0.8291], ["O", 0.5771, 0.8874, 0.3247], ["O", 0.7347, 0.3215, 0.2954], ["Si", 0.0292, 0.819, 0.5917], ["O", 0.047, 0.9475, 0.558], ["Si", 0.495, 0.4476, 0.6873], ["Si", 0.6863, 0.9797, 0.6306], ["O", 0.6099, 0.6516, 0.931], ["O", 0.1466, 0.3669, 0.7302], ["O", 0.6075, 0.0906, 0.6372], ["O", 0.4243, 0.5773, 0.3065], ["O", 0.2667, 0.8862, 0.0164], ["O", 0.2309, 0.4662, 0.2251], ["O", 0.1914, 0.0486, 0.4068], ["O", 0.903, 0.1968, 0.7003], ["Si", 0.4973, 0.2085, 0.0544], ["Al", 0.0517, 0.0082, 0.4256], ["O", 0.5056, 0.5269, 0.0994], ["O", 0.3982, 0.6972, 0.0033], ["O", 0.5073, 0.1725, 0.1931], ["O", 0.1474, 0.0749, 0.0135], ["O", 0.993, 0.2278, 0.9062], ["Si", 0.5043, 0.8417, 0.2143], ["O", 0.5757, 0.2125, 0.4068], ["Al", 0.8678, 0.1445, 0.5634], ["O", 0.7695, 0.2549, 0.8824], ["Si", 0.2427, 0.1533, 0.3381], ["O", 0.3825, 0.7905, 0.2699], ["O", 0.0668, 0.8777, 0.1135], ["Si", 0.0191, 0.2669, 0.3912], ["O", 0.8522, 0.0536, 0.8798], ["O", 0.9739, 0.9448, 0.3097], ["O", 0.8218, 0.3469, 0.0868], ["O", 0.6001, 0.52, 0.7434], ["Si", 0.6832, 0.565, 0.8468], ["O", 0.3627, 0.2063, 0.3874], ["O", 0.397, 0.4209, 0.7874], ["Al", 0.258, 0.4497, 0.8043], ["O", 0.7551, 0.0957, 0.3091], ["Si", 0.1738, 0.7008, 0.7591], ["O", 0.8546, 0.5157, 0.2409], ["O", 0.2673, 0.1197, 0.2051], ["O", 0.4602, 0.8868, 0.9006], ["O", 0.047, 0.5571, 0.3538], ["O", 0.3712, 0.2517, 0.0293], ["Si", 0.3511, 0.8073, 0.9387], ["Al", 0.9574, 0.5992, 0.4906], ["Si", 0.8417, 0.3756, 0.2235], ["Al", 0.0587, 0.3626, 0.8628], ["O", 0.2751, 0.647, 0.4363], ["Al", 0.1579, 0.4307, 0.0995], ["O", 0.7106, 0.4639, 0.9346], ["O", 0.9689, 0.1407, 0.4375], ["O", 0.0818, 0.8991, 0.8848], ["O", 0.702, 0.9313, 0.7608], ["O", 0.2335, 0.5787, 0.7158], ["Si", 0.7141, 0.2085, 0.3679], ["Al", 0.8573, 0.0265, 0.2261], ["O", 0.7027, 0.727, 0.3985], ["O", 0.2008, 0.464, 0.5056], ["Si", 0.3927, 0.6945, 0.368], ["O", 0.8456, 0.8372, 0.9157], ["O", 0.9369, 0.8059, 0.6955]]}, "run_times": ["r²SCAN and HSE06 on the channel in our DFT code, 2 runs (3 to 12 atoms): 8 to 30 s each on 16 vCPUs (AMD EPYC, Intel Xeon).", "melt, quench and vibrations of the glass with PET-MAD, 6 runs (112 atoms): 2,626 to 3,510 s each on 4 vCPUs (AMD EPYC).", "r²SCAN relaxation of the glass in our DFT code, 6 runs (112 atoms): 91 to 248 s each on 16 vCPUs (AMD EPYC, Intel Xeon).", "levels of the glass in our DFT code, once with HSE06 and twice with dielectric-dependent PBE0, 6 runs (112 atoms): 170 to 353 s each on 16 vCPUs (AMD EPYC, Intel Xeon).", "melt and quench of the film with PET-MAD, 16 runs (138 atoms): 815 to 1,371 s each on 4 vCPUs (Intel Xeon).", "relaxation of the sheet on the film with PET-MAD and D3, 16 runs (174 atoms): 247 to 867 s each on 4 vCPUs (AMD EPYC, Intel Xeon).", "r²SCAN+rVV10 relaxation of the stack in our DFT code, 16 runs (174 atoms): 50 to 108 s each on 16 vCPUs (AMD EPYC, Intel Xeon)."]}